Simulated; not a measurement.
{"series": "Core levels of the products of the adsorption of SiH3(NSi2H6) on bare oxides", "what_changes": "the oxide", "about": "These values are gathered from the members' own records, and the series may have further members that aren't given here. A pair of members is compared in the methods that have both. The methods disagree on it if two put it in opposite orders, each by more than any stated margin, and it's otherwise too close to tell if one is within that margin. Signs are counted likewise. A percentage is null where the mean size is within the margin. Agreement between methods doesn't show that they're right.", "quantities": [{"quantity": "Si 2p3/2 binding energy from the clean face's vacuum level, in eV", "methods_and_checks": ["Plane-wave PAW DFT in VASP 6.6.1, as the difference of total energies with and without a core hole, corrected on a surface for the hole's periodic images. Each functional takes the same structure, which r²SCAN+rVV10 in our DFT code relaxed, mostly from a learned potential's proposal. Each element's binding energies are tied to one measured line, so the functionals' agreement on their size shows little, and it's their changes between members that test them. The runs have a frozen core, and on our test molecules r²SCAN's 2p shifts of Al, Si, P and S were on average 6 to 7% larger than all-electron PySCF's, by up to 0.6 eV, and some metals' were off by as large a share or more. A small shift whose initial- and final-state parts nearly cancel can be off by a larger one. A member with unlike atoms of an element gives the sort that its note names. Unless the quantity names an element, that atom can be of another element from one member to the next, as the one that binds comes first. Outside metals each face has its own zero, its vacuum level, so a change of binding energy between faces includes that of their potentials, and spectra wouldn't show it as it stands. Members can differ in their site and coverage, and their own records have the known errors."], "members": [{"member": "bare MgO(100)", "note": "2p3/2 of Si in H9NSi3, bonded to 2 H and N, and to O of the surface; its sort is unchecked against measurements", "r²SCAN": 105.69, "HSE06": 105.68, "PBEsol": 105.6}, {"member": "bare α-Al₂O₃(0001)", "note": "2p3/2 of Si in H8NSi3, bonded to 2 H and N, and to 3 O of the surface; its sort is unchecked against measurements", "r²SCAN": 106.25, "HSE06": 106.29, "PBEsol": 106.1}, {"member": "bare Cu₂O(111)", "note": "2p3/2 of Si in H8NSi3, bonded to 3 H and N, and to Cu of the surface; its sort is unchecked against measurements", "r²SCAN": 106.66, "HSE06": 106.84, "PBEsol": 106.55}, {"member": "bare β-Ga₂O₃(010)", "note": "2p3/2 of Si in H8NSi3, bonded to 2 H and N, and to O of the surface; its sort is unchecked against measurements", "r²SCAN": 107.93, "HSE06": 107.99, "PBEsol": 107.76}, {"member": "bare monoclinic ZrO₂(-111)", "note": "2p3/2 of Si in SiH3, bonded to 3 H, and to O of the surface; its sort is unchecked against measurements", "r²SCAN": 106.44, "HSE06": 106.5, "PBEsol": 106.34}, {"member": "bare monoclinic HfO₂(-111)", "note": "2p3/2 of Si in SiH3, bonded to 3 H, and to O of the surface; its sort is unchecked against measurements", "r²SCAN": 106.66, "HSE06": 106.71, "PBEsol": 106.55}], "agreement": {"margin": 0.1, "all methods": {"on_each_member's_sign": {"agree": 6, "disagree": 0}, "on_each_pair's_order": {"agree": 14, "disagree": 0, "too_close_to_tell": 1}}, "HSE06 against r²SCAN": {"on_each_member's_sign": {"agree": 6, "disagree": 0}, "on_each_pair's_order": {"agree": 14, "disagree": 0, "too_close_to_tell": 1}, "mean_difference": 0.0633, "mean_absolute_difference_as_percent_of_the_mean_size": 0.1, "mean_absolute_difference_in_changes_between_members_as_percent_of_their_mean_size": 8.1}, "PBEsol against r²SCAN": {"on_each_member's_sign": {"agree": 6, "disagree": 0}, "on_each_pair's_order": {"agree": 14, "disagree": 0, "too_close_to_tell": 1}, "mean_difference": -0.122, "mean_absolute_difference_as_percent_of_the_mean_size": 0.1, "mean_absolute_difference_in_changes_between_members_as_percent_of_their_mean_size": 4.3}}}, {"quantity": "shift from free SiH3(NSi2H6)'s Si bonded to 3 H and N, in eV", "methods_and_checks": ["Plane-wave PAW DFT in VASP 6.6.1, as the difference of total energies with and without a core hole, corrected on a surface for the hole's periodic images. Each functional takes the same structure, which r²SCAN+rVV10 in our DFT code relaxed, mostly from a learned potential's proposal. Each element's binding energies are tied to one measured line, so the functionals' agreement on their size shows little, and it's their changes between members that test them. The runs have a frozen core, and on our test molecules r²SCAN's 2p shifts of Al, Si, P and S were on average 6 to 7% larger than all-electron PySCF's, by up to 0.6 eV, and some metals' were off by as large a share or more. A small shift whose initial- and final-state parts nearly cancel can be off by a larger one. A member with unlike atoms of an element gives the sort that its note names. Unless the quantity names an element, that atom can be of another element from one member to the next, as the one that binds comes first. Outside metals each face has its own zero, its vacuum level, so a change of binding energy between faces includes that of their potentials, and spectra wouldn't show it as it stands. Members can differ in their site and coverage, and their own records have the known errors."], "members": [{"member": "bare MgO(100)", "note": "2p3/2 of Si in H9NSi3, bonded to 2 H and N, and to O of the surface; counted from free SiH3(NSi2H6)'s Si bonded to 3 H and N; its sort is unchecked against measurements", "r²SCAN": -1.47, "HSE06": -1.48, "PBEsol": -1.51}, {"member": "bare α-Al₂O₃(0001)", "note": "2p3/2 of Si in H8NSi3, bonded to 2 H and N, and to 3 O of the surface; counted from free SiH3(NSi2H6)'s Si bonded to 3 H and N; its sort is unchecked against measurements", "r²SCAN": -0.91, "HSE06": -0.86, "PBEsol": -1.0}, {"member": "bare Cu₂O(111)", "note": "2p3/2 of Si in H8NSi3, bonded to 3 H and N, and to Cu of the surface; counted from free SiH3(NSi2H6)'s Si bonded to 3 H and N; its sort is unchecked against measurements", "r²SCAN": -0.5, "HSE06": -0.32, "PBEsol": -0.56}, {"member": "bare β-Ga₂O₃(010)", "note": "2p3/2 of Si in H8NSi3, bonded to 2 H and N, and to O of the surface; counted from free SiH3(NSi2H6)'s Si bonded to 3 H and N; its sort is unchecked against measurements", "r²SCAN": 0.78, "HSE06": 0.84, "PBEsol": 0.65}, {"member": "bare monoclinic ZrO₂(-111)", "note": "2p3/2 of Si in SiH3, bonded to 3 H, and to O of the surface; counted from free SiH3(NSi2H6)'s Si bonded to 3 H and N; its sort is unchecked against measurements", "r²SCAN": -0.72, "HSE06": -0.65, "PBEsol": -0.76}, {"member": "bare monoclinic HfO₂(-111)", "note": "2p3/2 of Si in SiH3, bonded to 3 H, and to O of the surface; counted from free SiH3(NSi2H6)'s Si bonded to 3 H and N; its sort is unchecked against measurements", "r²SCAN": -0.5, "HSE06": -0.45, "PBEsol": -0.55}], "agreement": {"margin": 0.1, "all methods": {"on_each_member's_sign": {"agree": 6, "disagree": 0}, "on_each_pair's_order": {"agree": 14, "disagree": 0, "too_close_to_tell": 1}}, "HSE06 against r²SCAN": {"on_each_member's_sign": {"agree": 6, "disagree": 0}, "on_each_pair's_order": {"agree": 14, "disagree": 0, "too_close_to_tell": 1}, "mean_difference": 0.0667, "mean_absolute_difference_as_percent_of_the_mean_size": 8.6, "mean_absolute_difference_in_changes_between_members_as_percent_of_their_mean_size": 8.0}, "PBEsol against r²SCAN": {"on_each_member's_sign": {"agree": 6, "disagree": 0}, "on_each_pair's_order": {"agree": 14, "disagree": 0, "too_close_to_tell": 1}, "mean_difference": -0.0683, "mean_absolute_difference_as_percent_of_the_mean_size": 8.4, "mean_absolute_difference_in_changes_between_members_as_percent_of_their_mean_size": 4.8}}}, {"quantity": "N 1s binding energy from the clean face's vacuum level, in eV", "methods_and_checks": ["Plane-wave PAW DFT in VASP 6.6.1, as the difference of total energies with and without a core hole, corrected on a surface for the hole's periodic images. Each functional takes the same structure, which r²SCAN+rVV10 in our DFT code relaxed, mostly from a learned potential's proposal. Each element's binding energies are tied to one measured line, so the functionals' agreement on their size shows little, and it's their changes between members that test them. The runs have a frozen core, and on our test molecules r²SCAN's 2p shifts of Al, Si, P and S were on average 6 to 7% larger than all-electron PySCF's, by up to 0.6 eV, and some metals' were off by as large a share or more. A small shift whose initial- and final-state parts nearly cancel can be off by a larger one. A member with unlike atoms of an element gives the sort that its note names. Unless the quantity names an element, that atom can be of another element from one member to the next, as the one that binds comes first. Outside metals each face has its own zero, its vacuum level, so a change of binding energy between faces includes that of their potentials, and spectra wouldn't show it as it stands. Members can differ in their site and coverage, and their own records have the known errors."], "members": [{"member": "bare MgO(100)", "note": "1s of N in H9NSi3, bonded to 3 Si, and to Mg of the surface; its sort is unchecked against measurements", "r²SCAN": 401.32, "HSE06": 401.32, "PBEsol": 401.52}, {"member": "bare α-Al₂O₃(0001)", "note": "1s of N in H8NSi3, bonded to 3 Si, and to Al of the surface; its sort is unchecked against measurements", "r²SCAN": 402.63, "HSE06": 402.66, "PBEsol": 402.78}, {"member": "bare Cu₂O(111)", "note": "1s of N in H8NSi3, bonded to 3 Si; its sort is unchecked against measurements", "r²SCAN": 403.24, "HSE06": 403.34, "PBEsol": 403.33}, {"member": "bare β-Ga₂O₃(010)", "note": "1s of N in H8NSi3, bonded to 3 Si, and to Ga of the surface; its sort is unchecked against measurements", "r²SCAN": 404.99, "HSE06": 405.07, "PBEsol": 405.03}, {"member": "bare monoclinic ZrO₂(-111)", "note": "1s of N in H6NSi2, bonded to 2 Si, and to Zr of the surface; its sort is unchecked against measurements", "r²SCAN": 401.69, "HSE06": 401.74, "PBEsol": 401.87}, {"member": "bare monoclinic HfO₂(-111)", "note": "1s of N in H6NSi2, bonded to 2 Si, and to Hf of the surface; its sort is unchecked against measurements", "r²SCAN": 401.91, "HSE06": 401.96, "PBEsol": 402.08}], "agreement": {"margin": 0.1, "all methods": {"on_each_member's_sign": {"agree": 6, "disagree": 0}, "on_each_pair's_order": {"agree": 15, "disagree": 0}}, "HSE06 against r²SCAN": {"on_each_member's_sign": {"agree": 6, "disagree": 0}, "on_each_pair's_order": {"agree": 15, "disagree": 0}, "mean_difference": 0.0517, "mean_absolute_difference_as_percent_of_the_mean_size": 0.0, "mean_absolute_difference_in_changes_between_members_as_percent_of_their_mean_size": 2.7}, "PBEsol against r²SCAN": {"on_each_member's_sign": {"agree": 6, "disagree": 0}, "on_each_pair's_order": {"agree": 15, "disagree": 0}, "mean_difference": 0.138, "mean_absolute_difference_as_percent_of_the_mean_size": 0.0, "mean_absolute_difference_in_changes_between_members_as_percent_of_their_mean_size": 4.6}}}, {"quantity": "shift from free SiH3(NSi2H6)'s N bonded to 3 Si, in eV", "methods_and_checks": ["Plane-wave PAW DFT in VASP 6.6.1, as the difference of total energies with and without a core hole, corrected on a surface for the hole's periodic images. Each functional takes the same structure, which r²SCAN+rVV10 in our DFT code relaxed, mostly from a learned potential's proposal. Each element's binding energies are tied to one measured line, so the functionals' agreement on their size shows little, and it's their changes between members that test them. The runs have a frozen core, and on our test molecules r²SCAN's 2p shifts of Al, Si, P and S were on average 6 to 7% larger than all-electron PySCF's, by up to 0.6 eV, and some metals' were off by as large a share or more. A small shift whose initial- and final-state parts nearly cancel can be off by a larger one. A member with unlike atoms of an element gives the sort that its note names. Unless the quantity names an element, that atom can be of another element from one member to the next, as the one that binds comes first. Outside metals each face has its own zero, its vacuum level, so a change of binding energy between faces includes that of their potentials, and spectra wouldn't show it as it stands. Members can differ in their site and coverage, and their own records have the known errors."], "members": [{"member": "bare MgO(100)", "note": "1s of N in H9NSi3, bonded to 3 Si, and to Mg of the surface; counted from free SiH3(NSi2H6)'s N bonded to 3 Si; its sort is unchecked against measurements", "r²SCAN": -2.55, "HSE06": -2.56, "PBEsol": -2.49}, {"member": "bare α-Al₂O₃(0001)", "note": "1s of N in H8NSi3, bonded to 3 Si, and to Al of the surface; counted from free SiH3(NSi2H6)'s N bonded to 3 Si; its sort is unchecked against measurements", "r²SCAN": -1.24, "HSE06": -1.22, "PBEsol": -1.22}, {"member": "bare Cu₂O(111)", "note": "1s of N in H8NSi3, bonded to 3 Si; counted from free SiH3(NSi2H6)'s N bonded to 3 Si; its sort is unchecked against measurements", "r²SCAN": -0.63, "HSE06": -0.53, "PBEsol": -0.68}, {"member": "bare β-Ga₂O₃(010)", "note": "1s of N in H8NSi3, bonded to 3 Si, and to Ga of the surface; counted from free SiH3(NSi2H6)'s N bonded to 3 Si; its sort is unchecked against measurements", "r²SCAN": 1.12, "HSE06": 1.19, "PBEsol": 1.02}, {"member": "bare monoclinic ZrO₂(-111)", "note": "1s of N in H6NSi2, bonded to 2 Si, and to Zr of the surface; counted from free SiH3(NSi2H6)'s N bonded to 3 Si; its sort is unchecked against measurements", "r²SCAN": -2.18, "HSE06": -2.14, "PBEsol": -2.14}, {"member": "bare monoclinic HfO₂(-111)", "note": "1s of N in H6NSi2, bonded to 2 Si, and to Hf of the surface; counted from free SiH3(NSi2H6)'s N bonded to 3 Si; its sort is unchecked against measurements", "r²SCAN": -1.96, "HSE06": -1.91, "PBEsol": -1.93}], "agreement": {"margin": 0.1, "all methods": {"on_each_member's_sign": {"agree": 6, "disagree": 0}, "on_each_pair's_order": {"agree": 15, "disagree": 0}}, "HSE06 against r²SCAN": {"on_each_member's_sign": {"agree": 6, "disagree": 0}, "on_each_pair's_order": {"agree": 15, "disagree": 0}, "mean_difference": 0.045, "mean_absolute_difference_as_percent_of_the_mean_size": 3.0, "mean_absolute_difference_in_changes_between_members_as_percent_of_their_mean_size": 3.0}, "PBEsol against r²SCAN": {"on_each_member's_sign": {"agree": 6, "disagree": 0}, "on_each_pair's_order": {"agree": 15, "disagree": 0}, "mean_difference": 0.0, "mean_absolute_difference_as_percent_of_the_mean_size": 3.1, "mean_absolute_difference_in_changes_between_members_as_percent_of_their_mean_size": 4.6}}}, {"quantity": "shift from the substrate's own line, of a surface atom that the species has changed, in eV", "methods_and_checks": ["Plane-wave PAW DFT in VASP 6.6.1, as the difference of total energies with and without a core hole, corrected on a surface for the hole's periodic images. Each functional takes the same structure, which r²SCAN+rVV10 in our DFT code relaxed, mostly from a learned potential's proposal. Each element's binding energies are tied to one measured line, so the functionals' agreement on their size shows little, and it's their changes between members that test them. The runs have a frozen core, and on our test molecules r²SCAN's 2p shifts of Al, Si, P and S were on average 6 to 7% larger than all-electron PySCF's, by up to 0.6 eV, and some metals' were off by as large a share or more. A small shift whose initial- and final-state parts nearly cancel can be off by a larger one. A member with unlike atoms of an element gives the sort that its note names. Unless the quantity names an element, that atom can be of another element from one member to the next, as the one that binds comes first. Outside metals each face has its own zero, its vacuum level, so a change of binding energy between faces includes that of their potentials, and spectra wouldn't show it as it stands. Members can differ in their site and coverage, and their own records have the known errors."], "members": [{"member": "bare MgO(100)", "note": "2p3/2 of surface Mg bonded to 5 O, and to N of the species; its sort is unchecked against measurements", "r²SCAN": 0.34, "HSE06": 0.34, "PBEsol": 0.33}, {"member": "bare α-Al₂O₃(0001)", "note": "1s of surface O bonded to 3 Al, and to Si of the species; the mean of 1 at 0.33 and 2 at 1.04 in r²SCAN; its sort is unchecked against measurements", "r²SCAN": 0.8, "HSE06": 0.82, "PBEsol": 0.77}, {"member": "bare Cu₂O(111)", "note": "2p3/2 of surface Cu bonded to H and O, and to Si of the species; its sort is unchecked against measurements", "r²SCAN": 0.62, "HSE06": 0.7, "PBEsol": 0.59}, {"member": "bare β-Ga₂O₃(010)", "note": "2p3/2 of surface Ga bonded to 3 O, and to N of the species; its sort is unchecked against measurements", "r²SCAN": 0.08, "HSE06": 0.04, "PBEsol": 0.1}, {"member": "bare monoclinic ZrO₂(-111)", "note": "3d5/2 of surface Zr bonded to 6 O, and to N of the species; its sort is unchecked against measurements", "r²SCAN": -0.27, "HSE06": -0.29, "PBEsol": -0.28}, {"member": "bare monoclinic HfO₂(-111)", "note": "4f7/2 of surface Hf bonded to 6 O, and to N of the species; its sort is unchecked against measurements", "r²SCAN": -0.24, "HSE06": -0.25, "PBEsol": -0.24}], "agreement": {"margin": 0.1, "all methods": {"on_each_member's_sign": {"agree": 5, "disagree": 0, "too_close_to_tell": 1}, "on_each_pair's_order": {"agree": 14, "disagree": 0, "too_close_to_tell": 1}}, "HSE06 against r²SCAN": {"on_each_member's_sign": {"agree": 5, "disagree": 0, "too_close_to_tell": 1}, "on_each_pair's_order": {"agree": 14, "disagree": 0, "too_close_to_tell": 1}, "mean_difference": 0.005, "mean_absolute_difference_as_percent_of_the_mean_size": 7.2, "mean_absolute_difference_in_changes_between_members_as_percent_of_their_mean_size": 8.9}, "PBEsol against r²SCAN": {"on_each_member's_sign": {"agree": 5, "disagree": 0, "too_close_to_tell": 1}, "on_each_pair's_order": {"agree": 14, "disagree": 0, "too_close_to_tell": 1}, "mean_difference": -0.01, "mean_absolute_difference_as_percent_of_the_mean_size": 4.3, "mean_absolute_difference_in_changes_between_members_as_percent_of_their_mean_size": 4.2}}}]}